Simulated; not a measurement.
{"formula": "Ca2AcSnN", "space_group": "P4/mmm", "property": "orbital make-up of the electronic states", "method": {"name": "r²SCAN+rVV10, with Löwdin's projections of the states", "program": "our DFT code", "known_error": "In our tests on 61 crystals, our DFT code and VASP agreed within 0.05 eV on a centre and 1 point on a share nine times in ten, but another choice of orbitals often changes a share by 10 to 60% of itself, and typically moves a centre by 0.1 eV, or by 0.3 for an early metal's d and 0.7 for a metal's p."}, "notes": ["Our DFT code projects the states on free atoms' orbitals, made orthogonal by Löwdin's method, and our own script averages over energy, so counts and shares are approximate.", "A shell's centre is the mean energy of the middle 80% of its filled states, over all its element's atoms, and its marks are the means around their 10% and 90% points. Its count includes its share of the bonds, so a formally empty shell has one too.", "What a shell has below the lowest energy that is counted, as in the 2s bands of N, O and F, is left out, so its count can be short.", "Energies are from the Fermi level, and states are counted down to −12 eV, or −17 for Sn 5s. A shell may have gaps between its marks, so its centre is a mean and needn't be a level. Weight in a distant band can pull a mark far out, and the centre too.", "Densities of states are of both spins, and are converged to about 5%, except beside narrow peaks and in dips. Those at the Fermi level are averaged over about 0.1 eV, so beside a steep edge they take in its tail.", "The rest of the states lies in shells that aren't named, such as most elements' outer s, or in no orbital, as between the atoms. Most metals' empty p shells aren't projected on, so their neighbours' counts and shares take in part of that weight.", "The empty d shell of Ca is projected on for the shares, and not for the counts.", "The d shells of Ca and Ac are wide enough to take in part of the neighbours' states, so their weight in the filled states and at the Fermi level can be too high.", "The f shell of Ac is empty in the free atom, so its count is mixed in from other states, and its weight in the filled states and at the Fermi level depends much on the projection.", "These states are calculated without spin–orbit coupling, which would split Sn 5p."], "caution": "The crystal's structure or ground state is in some doubt; see the notes after the results.", "structure": {"cell": {"a": 4.954, "c": 5.228}, "sites": [["Ca", "2e", 0, 0.5, 0.5], ["Ac", "1a", 0, 0, 0], ["Sn", "1c", 0.5, 0.5, 0], ["N", "1b", 0, 0, 0.5]], "relaxed_in": "r²SCAN+rVV10", "starting_structure": "a calculated one from the Alexandria database"}, "values": {"filled_shells": {"Ac 6d": {"electrons_per_atom": 2.1, "centre_eV": -2.3, "lower_mark_eV": -5.7, "upper_mark_eV": -1.0}, "Ac 5f": {"electrons_per_atom": 0.4, "centre_eV": -2.13, "lower_mark_eV": -5.5, "upper_mark_eV": -0.9}, "Sn 5s": {"electrons_per_atom": 1.4, "centre_eV": -6.93, "lower_mark_eV": -7.3, "upper_mark_eV": -6.1}, "Sn 5p": {"electrons_per_atom": 3.6, "centre_eV": -1.51, "lower_mark_eV": -2.7, "upper_mark_eV": -0.9}, "N 2p": {"electrons_per_atom": 4.4, "centre_eV": -2.45, "lower_mark_eV": -3.4, "upper_mark_eV": -1.3}}, "states_at_the_fermi_level_per_eV_per_atom": 0.026, "mean_states_per_eV_per_atom_in_ranges_from_the_fermi_level": {"−1.5 to 0 eV": 0.55, "−0.3 to 0 eV": 0.019, "0 to 0.3 eV": 0.052, "0 to 1.5 eV": 0.29}, "shares_at_the_fermi_level_percent": {"Sn 5p": 41, "Ac 6d": 26, "Ca 3d": 18, "Ac 5f": 8, "N 2p": 1, "Sn 5s": 1, "the rest": 5}, "states_at_the_fermi_level_per_eV_per_atom_of_its_element": {"Ca 3d": 0.012, "Ac 6d": 0.034, "Ac 5f": 0.011, "Sn 5s": 0.001, "Sn 5p": 0.054, "N 2p": 0.002}}, "ground_state": {"method": "r²SCAN+rVV10", "program": "our DFT code", "energy_above_hull_meV_per_atom": 0, "magnetic_order": "none"}, "notes_on_the_results": {"notes": ["Within 1.5 eV of the Fermi level the density of states, per eV and atom and averaged over about 0.1 eV, is highest (1.44) at −1.20 eV. It stays above half of that from −1.73 to −0.93 eV, which reaches beyond those 1.5 eV. Within 1.5 eV of the Fermi level it is lowest (0.016) at −0.10 eV.", "The remaining notes are on the crystal's structure and ground state.", "The ground state's bands, in r²SCAN+rVV10, touch or overlap only slightly, and that functional can close a real gap."]}, "run_times": {"this_property": ["Our DFT code, r²SCAN+rVV10 single point with density of states, 2 runs (5 atoms, 7×7×7 k-mesh, 13×13×13 k-mesh for the density of states): 49 to 54 s each on 4 vCPUs (Intel Xeon).", "Of these, the runs added for the analysis of the shells (methods run: r²SCAN+rVV10) used 3.3 vCPU-minutes.", "Of these, the runs added for the analysis of the Fermi level (methods run: r²SCAN+rVV10) used 3.6 vCPU-minutes.", "A calculation may also rest on runs that weren't added for it."]}}